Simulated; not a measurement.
{"material": "amorphous SiO₂/largely crystalline HfO₂ with an oxide layer of 50% Tm and 50% Zr", "family": "dipole layers between amorphous silica and largely crystalline hafnia", "design": {"dopant": "Tm", "codopant": "Zr", "share": 50}, "added_cations_1e14_per_cm2": {"Tm": 3.63, "Zr": 3.63}, "method": "Learned potentials made this structure. NEP89 quenched the two films, and PET-MAD relaxed them, and then, with every mass set to 25 u, melted the middle of the stack at 5000 K, held it at 3200 K for 4.5 ps, cooled it to 1400 K in 9 ps and then to 100 K, and relaxed it. r²SCAN in our DFT code at 500 eV (PAW, Γ point, dipole correction) then relaxed it for up to 12 steps, towards 0.12 eV/Å. Atoms tagged 0 stayed where the potentials put them, and those tagged 2 moved as one body. The undoped stacks' and crystalline oxides' values were calculated beforehand in our DFT code, with the same PAW files. A threshold shift is the vacuum step of a blank, which is the same stack with a layer of HfO₂, less this stack's. The learned potential is poor for open 4f shells, so it melted Lu in place of Tm, and only the DFT relaxation tells the two apart. There Tm is trivalent, with its 4f electrons held in the core, so their levels are left out of the gap.", "check_against_measurements": "This method missed its check: for six elements, differences between mean shifts were 0.32 V off, where 0.25 was allowed and predicting no change gives 0.44. That supports a large change's direction, and not its size. The other quantities are unchecked. No measured shift was compared for Tm. No measured shift was compared for Zr.", "limits": "There is no silicon channel, gate metal or fixed charge, and the layer was put at the interface by hand. The potentials have no explicit long-range electrostatics. PET-MAD's energies favour large dipoles more than r²SCAN's do, so it probably exaggerates differences between layers. The slab's free faces can set its gap. The melt's height is fixed by an assumed volume for each oxide, which the added thickness mostly repeats.", "note": "This is one small glass. Its step scatters from glass to glass by 0.6 to 1.2 V, depending on the layer, so only the mean of many is a prediction. A state's shares are as our DFT code divides it among the atoms, and another division would give other shares.", "caution": "Some of these results are doubtful; see the notes after them.", "zero_of_the_shifts": "The blank only adds HfO₂ to HfO₂, which should shift nothing, yet its vacuum step lies 0.26 ± 0.05 V from that of the stack with no layer, for an unknown cause. So the zero of these shifts is unsure by about that much, and those from the blank were mostly more negative than the measured ones. This layer's mean shift is negative from the blank and positive from the stack with no layer, so the calculation doesn't show which way it moves a threshold.", "threshold_shift_of_all_cells_V": {"mean": -0.135, "standard_error": 0.071, "cells": 128, "mean_from_the_stack_with_no_layer": 0.13}, "r2SCAN": {"vacuum_step_hafnia_less_silica_eV": -0.398, "slab_gap_eV": 3.116, "highest_filled_state_shares": {"Si": 0.0, "O": 0.95, "Hf": 0.03, "Tm": 0.02, "Zr": 0.0}, "lowest_empty_state_shares": {"Si": 0.04, "O": 0.31, "Hf": 0.0, "Tm": 0.02, "Zr": 0.64}, "threshold_shift_V": -1.454, "largest_force_left_eV_per_angstrom": 0.097, "dopants": {"Tm": {"effective_coordination_number": 4.8, "oxygen_bond_angstrom": 2.191, "share_of_its_oxygens_on_Si": 0.26, "share_of_its_oxygens_on_Hf": 0.63}, "Zr": {"effective_coordination_number": 4.39, "oxygen_bond_angstrom": 2.025, "share_of_its_oxygens_on_Si": 0.5, "share_of_its_oxygens_on_Hf": 0.31}}, "Si_O_Si_bridges": 41, "oxygens_on_one_Si": 15, "O_O_bonds": 0}, "structure_from_the_learned_potentials": {"cell_angstrom": [10.5, 10.5, 29.0], "elements": "Si Si Si O O O O O Si O O O O O O O O O Si O Si O O O Si O O O O O Si O Si O O Si Si O Si Si Si O O O Si O O O Si O O Si O Si Si O O O O O O O O Si O O O Si Si O Si Si Hf O O Hf Hf O Hf O O O O O O Hf O Hf O Hf Hf O O Hf Hf O O O O Hf O O Hf O O O O Hf Hf Hf O Hf O O O O O Hf O O O O O Hf O Hf Hf O Hf O O O Hf O Hf O O O O O Hf O O O O Tm O Zr O Zr O O O O Zr Tm O Tm O O O O O Tm Zr O", "tags": "1010001100100101101101001010101101011000111101100110110100011001010110001221222122211212222212121222111211211122111121211121212211112222212111211111111111111111111111", "positions_angstrom": [[4.783, 8.13, 11.488], [5.356, 6.507, 5.97], [5.51, 1.686, 9.334], [4.18, 5.397, 5.809], [1.628, 4.806, 5.737], [1.114, 8.47, 7.904], [4.579, 2.475, 10.394], [5.983, 4.052, 11.891], [8.049, 5.33, 6.181], [6.78, 2.412, 8.634], [4.354, 10.141, 14.58], [6.089, 2.103, 6.118], [2.906, 4.525, 8.033], [5.118, 1.528, 12.808], [0.042, 10.028, 6.105], [8.981, 1.449, 9.901], [7.049, 5.902, 10.194], [6.75, 5.894, 5.376], [3.058, 5.549, 9.282], [5.337, 9.377, 12.304], [1.043, 8.726, 6.312], [5.425, 8.2, 9.927], [2.514, 9.02, 5.752], [9.442, 9.755, 8.438], [0.078, 1.67, 9.657], [4.476, 9.098, 7.656], [3.23, 7.814, 11.388], [7.927, 3.803, 6.69], [2.02, 9.748, 12.481], [8.487, 1.21, 6.887], [0.41, 4.528, 10.483], [4.399, 5.287, 10.177], [0.017, 8.71, 9.061], [0.776, 0.762, 10.793], [3.513, 2.834, 6.096], [5.427, 0.071, 13.497], [0.936, 0.483, 12.427], [0.571, 7.324, 5.651], [4.574, 1.642, 6.469], [4.758, 7.742, 8.49], [4.794, 2.873, 11.971], [0.083, 4.451, 12.026], [6.394, 0.648, 10.235], [7.96, 1.81, 12.246], [0.358, 5.767, 6.09], [0.718, 3.124, 9.802], [0.828, 8.638, 10.436], [5.62, 6.753, 7.552], [9.351, 6.058, 8.616], [1.694, 5.5, 10.154], [9.49, 5.045, 9.832], [4.083, 9.208, 6.075], [1.014, 7.249, 12.73], [5.77, 5.418, 11.047], [9.804, 0.37, 7.309], [9.367, 7.521, 9.373], [4.896, 7.964, 5.35], [0.142, 5.61, 7.711], [4.504, 1.344, 8.074], [8.107, 9.694, 11.301], [3.584, 3.582, 12.71], [0.369, 1.413, 8.014], [4.37, 0.25, 5.651], [6.518, 2.52, 18.786], [9.456, 5.36, 5.355], [2.681, 7.63, 16.349], [3.315, 7.041, 8.656], [1.723, 8.326, 11.79], [7.878, 0.836, 10.964], [8.207, 6.273, 7.502], [3.06, 4.377, 6.41], [7.349, 2.369, 7.098], [6.432, 7.616, 18.214], [9.772, 5.214, 23.593], [6.275, 8.021, 23.649], [8.246, 6.205, 15.712], [1.025, 9.172, 23.218], [9.774, 10.464, 23.594], [8.022, 3.921, 23.222], [6.29, 6.235, 16.452], [1.024, 7.702, 21.827], [1.022, 5.178, 21.635], [2.772, 5.214, 23.589], [9.765, 6.323, 20.01], [2.63, 1.693, 15.905], [2.774, 1.338, 22.119], [7.352, 3.796, 17.842], [8.025, 9.171, 23.222], [6.27, 2.771, 23.65], [6.272, 1.335, 22.124], [1.023, 3.922, 23.217], [8.021, 2.45, 21.836], [1.198, 3.743, 17.551], [2.774, 6.588, 22.119], [8.069, 4.967, 19.465], [4.532, 10.427, 21.636], [2.817, 8.995, 19.806], [2.774, 8.024, 23.644], [4.529, 5.178, 21.637], [4.524, 3.922, 23.22], [2.746, 1.061, 19.942], [4.261, 5.717, 18.001], [1.002, 10.297, 19.545], [8.024, 7.701, 21.833], [6.049, 1.221, 19.884], [4.978, 2.993, 18.076], [8.023, 5.175, 21.639], [2.654, 2.139, 17.94], [5.372, 4.422, 16.501], [4.482, 10.127, 19.498], [4.526, 7.702, 21.831], [9.771, 1.336, 22.122], [8.129, 7.965, 15.1], [6.394, 3.711, 20.014], [1.232, 4.528, 14.406], [6.32, 9.143, 19.702], [8.023, 10.426, 21.64], [8.054, 10.286, 19.516], [6.273, 5.212, 23.596], [8.439, 6.274, 17.833], [0.927, 1.093, 17.965], [1.053, 6.301, 18.143], [1.022, 10.427, 21.635], [9.898, 7.695, 18.465], [9.776, 8.023, 23.645], [2.832, 7.519, 18.386], [4.527, 9.172, 23.22], [1.021, 2.451, 21.828], [1.034, 4.779, 19.456], [9.772, 9.062, 19.89], [3.898, 0.449, 17.757], [6.298, 3.39, 15.1], [6.275, 6.585, 22.123], [4.524, 2.452, 21.83], [9.773, 6.587, 22.121], [6.274, 10.462, 23.598], [2.775, 10.464, 23.588], [6.925, 0.164, 14.069], [2.771, 2.774, 23.643], [4.637, 8.499, 17.969], [4.454, 4.659, 19.643], [9.729, 3.811, 19.355], [9.774, 2.773, 23.646], [10.297, 6.341, 15.547], [1.05, 8.846, 18.039], [9.686, 2.404, 17.63], [2.817, 6.177, 20.035], [7.78, 7.661, 10.924], [9.096, 2.333, 15.561], [10.368, 5.764, 13.491], [9.759, 1.035, 19.984], [6.384, 6.35, 19.792], [8.739, 7.263, 12.454], [10.15, 10.448, 13.199], [7.92, 2.796, 14.144], [1.787, 5.626, 16.173], [1.547, 1.749, 13.162], [8.492, 9.365, 13.597], [3.572, 4.347, 15.708], [8.131, 8.799, 17.991], [2.762, 3.624, 19.541], [8.519, 4.865, 14.138], [5.652, 6.816, 12.011], [3.124, 9.864, 16.106], [2.521, 3.006, 14.319], [7.737, 1.422, 18.244]]}, "structure_after_r2SCAN": {"cell_angstrom": [10.5, 10.5, 29.0], "elements": "Si Si Si O O O O O Si O O O O O O O O O Si O Si O O O Si O O O O O Si O Si O O Si Si O Si Si Si O O O Si O O O Si O O Si O Si Si O O O O O O O O Si O O O Si Si O Si Si Hf O O Hf Hf O Hf O O O O O O Hf O Hf O Hf Hf O O Hf Hf O O O O Hf O O Hf O O O O Hf Hf Hf O Hf O O O O O Hf O O O O O Hf O Hf Hf O Hf O O O Hf O Hf O O O O O Hf O O O O Tm O Zr O Zr O O O O Zr Tm O Tm O O O O O Tm Zr O", "tags": "1010001100100101101101001010101101011000111101100110110100011001010110001221222122211212222212121222111211211122111121211121212211112222212111211111111111111111111111", "positions_angstrom": [[4.74, 8.168, 11.521], [5.356, 6.507, 5.97], [5.477, 1.732, 9.323], [4.18, 5.397, 5.809], [1.628, 4.806, 5.737], [1.114, 8.47, 7.904], [4.532, 2.568, 10.32], [5.888, 4.082, 11.922], [8.049, 5.33, 6.181], [6.78, 2.412, 8.634], [4.148, 10.262, 14.513], [6.089, 2.103, 6.118], [2.906, 4.525, 8.033], [4.917, 1.604, 12.718], [0.042, 10.028, 6.105], [8.932, 1.49, 9.848], [7.008, 5.936, 10.237], [6.75, 5.894, 5.376], [3.036, 5.553, 9.283], [5.302, 9.428, 12.328], [1.043, 8.726, 6.312], [5.396, 8.214, 9.945], [2.514, 9.02, 5.752], [9.442, 9.755, 8.438], [0.041, 1.666, 9.642], [4.476, 9.098, 7.656], [3.191, 7.847, 11.411], [7.927, 3.803, 6.69], [1.919, 9.734, 12.503], [8.487, 1.21, 6.887], [0.382, 4.513, 10.469], [4.373, 5.317, 10.184], [0.017, 8.71, 9.061], [0.673, 0.663, 10.729], [3.513, 2.834, 6.096], [5.251, 0.194, 13.472], [0.84, 0.468, 12.375], [0.571, 7.324, 5.651], [4.574, 1.642, 6.469], [4.758, 7.742, 8.49], [4.629, 2.967, 11.906], [-0.004, 4.461, 11.99], [6.314, 0.664, 10.212], [7.854, 1.852, 12.174], [0.358, 5.767, 6.09], [0.721, 3.096, 9.827], [0.814, 8.592, 10.431], [5.62, 6.753, 7.552], [9.351, 6.058, 8.616], [1.656, 5.496, 10.128], [9.457, 5.005, 9.79], [4.083, 9.208, 6.075], [0.932, 7.209, 12.704], [5.72, 5.46, 11.084], [9.804, 0.37, 7.309], [9.356, 7.522, 9.36], [4.896, 7.964, 5.35], [0.142, 5.61, 7.711], [4.504, 1.344, 8.074], [8.059, 9.766, 11.243], [3.389, 3.708, 12.546], [0.369, 1.413, 8.014], [4.37, 0.25, 5.651], [6.064, 2.788, 18.584], [9.456, 5.36, 5.355], [2.258, 7.877, 16.129], [3.315, 7.041, 8.656], [1.665, 8.299, 11.812], [7.81, 0.893, 10.897], [8.207, 6.273, 7.502], [3.06, 4.377, 6.41], [7.349, 2.369, 7.098], [6.069, 7.904, 17.947], [9.344, 5.491, 23.351], [5.848, 8.298, 23.406], [7.847, 6.349, 15.509], [0.598, 9.449, 22.976], [9.346, 10.741, 23.352], [7.595, 4.198, 22.98], [5.872, 6.471, 16.221], [0.596, 7.979, 21.585], [0.594, 5.455, 21.393], [2.345, 5.491, 23.347], [9.314, 6.6, 19.779], [2.299, 1.903, 15.721], [2.346, 1.615, 21.877], [6.802, 4.137, 17.618], [7.598, 9.448, 22.98], [5.843, 3.048, 23.407], [5.845, 1.612, 21.882], [0.595, 4.199, 22.975], [7.594, 2.728, 21.594], [0.847, 3.951, 17.394], [2.347, 6.865, 21.877], [7.615, 5.241, 19.241], [4.104, 10.704, 21.394], [2.398, 9.245, 19.585], [2.347, 8.301, 23.402], [4.101, 5.455, 21.395], [4.096, 4.199, 22.977], [2.349, 1.314, 19.707], [3.695, 5.889, 17.709], [0.614, 10.52, 19.311], [7.597, 7.978, 21.591], [5.613, 1.465, 19.653], [4.511, 3.212, 17.888], [7.595, 5.452, 21.397], [2.324, 2.379, 17.785], [5.013, 4.651, 16.3], [4.089, 10.34, 19.283], [4.098, 7.979, 21.589], [9.344, 1.613, 21.88], [7.727, 8.12, 14.942], [5.971, 3.952, 19.824], [0.846, 4.581, 14.374], [5.943, 9.391, 19.458], [7.595, 10.703, 21.397], [7.644, 10.569, 19.273], [5.845, 5.489, 23.354], [8.002, 6.561, 17.608], [0.606, 1.281, 17.721], [0.628, 6.537, 17.935], [0.594, 10.704, 21.393], [9.482, 7.958, 18.241], [9.349, 8.3, 23.403], [2.414, 7.771, 18.16], [4.1, 9.449, 22.978], [0.594, 2.728, 21.586], [0.616, 5.034, 19.257], [9.359, 9.338, 19.656], [3.514, 0.654, 17.553], [5.944, 3.586, 14.927], [5.847, 6.862, 21.881], [4.096, 2.73, 21.588], [9.345, 6.864, 21.879], [5.846, 10.739, 23.356], [2.347, 10.742, 23.346], [6.728, 0.401, 14.07], [2.344, 3.051, 23.401], [4.234, 8.697, 17.777], [4.011, 4.931, 19.41], [9.288, 4.107, 19.093], [9.346, 3.05, 23.404], [9.906, 6.473, 15.371], [0.641, 9.079, 17.812], [9.388, 2.59, 17.514], [2.405, 6.442, 19.802], [7.724, 7.737, 10.847], [8.743, 2.53, 15.44], [10.071, 5.824, 13.386], [9.364, 1.326, 19.681], [5.927, 6.607, 19.501], [8.635, 7.386, 12.408], [10.072, 10.47, 13.199], [7.574, 2.927, 14.013], [1.481, 5.791, 16.033], [1.445, 1.795, 12.974], [8.281, 9.559, 13.537], [3.238, 4.534, 15.446], [7.751, 9.118, 17.74], [2.342, 3.874, 19.405], [8.184, 4.991, 13.937], [5.58, 6.847, 12.043], [2.685, 10.117, 15.885], [2.234, 3.182, 14.15], [7.317, 1.762, 18.051]]}, "notes_on_the_results": {"known_limit": "Where our DFT code holds a lanthanide's 4f shell in the core, it uses pslibrary's PAW files with an added f projector. That projector was set by agreement with VASP, so a repeat in VASP isn't wholly independent. "}, "run_times": ["melt and quench of 2 cells with the learned potential PET-MAD, 64 runs (166 atoms): 2,627 to 6,850 s each on 4 vCPUs (AMD EPYC, Intel Xeon).", "r²SCAN relaxation in our DFT code, 128 runs (166 atoms): 137 to 1,995 s each on 16 vCPUs (AMD EPYC, Intel Xeon).", "HSE06 single point in our DFT code, 4 runs (166 atoms): 693 to 1,357 s each on 16 vCPUs (AMD EPYC, Intel Xeon)."]}